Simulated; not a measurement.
{"formula": "Mg2GaSbN4", "space_group": "Pmn2_1", "property": "point defect", "of": {"defect": "Sb vacancy"}, "method": {"name": "r²SCAN supercell at one k-point, searched from several starting structures in PBEsol, corrected for its size, and set against HSE06's band edges", "program": "VASP 6.6.1, with our DFT code for the band edges and the permittivity, and pydefect 0.10.1 for the correction"}, "notes": ["Charges from +3 to −5 were calculated, in a supercell of 64 atoms whose images lie 10.3 Å apart. There, at one mean-value k-point, away from Γ, VASP relaxed 67 defect structures with PBEsol, and then, with r²SCAN, the best at each charge that the defect held. A relaxation stops, often at its first step in the second functional, once it is predicted to gain under 4 meV more in the first or 8 meV in the second, and that gain is counted. One that runs out of steps may have up to 50 meV left. The size correction (after Kumagai and Oba) uses a static permittivity of 7.9 to 9.8 by axis.", "At a charge of −3 or above, the vacancy's holes can bond the anions around it in many ways. So further starting structures brought those anions together, or moved one towards the empty site. The most promising new structures, if any, were also relaxed in r²SCAN, and count where it finds them clearly lower. A still lower one isn't ruled out.", "The remaining notes are on the crystal's structure and ground state.", "The gap in r²SCAN is typically 20 to 30% too narrow, by our tests."], "caution": "Some of these results are doubtful; see the notes after them.", "structure": {"cell": {"a": 6.55, "b": 5.872, "c": 5.34}, "sites": [["Mg", "4b", 0.2497, 0.1658, 0], ["Ga", "2a", 0, 0.3377, 0.4949], ["Sb", "2a", 0, 0.6579, 0.9945], ["N", "2a", 0, 0.3436, 0.1298], ["N", "2a", 0, 0.6499, 0.6212], ["N", "4b", 0.2482, 0.1757, 0.6063]], "relaxed_in": "r²SCAN", "starting_structure": "a calculated one from the Alexandria database"}, "values": {"host_band_gap_eV": 2.64, "stable_charges": null, "transition_levels": [{"charges": "+3/+2", "above_valence_band_eV": 1.23, "below_conduction_band_eV": 1.41}, {"charges": "+2/+1", "above_valence_band_eV": 1.48, "below_conduction_band_eV": 1.16}, {"charges": "+1/0", "above_valence_band_eV": null, "below_conduction_band_eV": null}, {"charges": "0/-1", "above_valence_band_eV": null, "below_conduction_band_eV": null}], "formation_energy_with_fermi_level_at_valence_band_top_eV": {"+3": 1.44, "+2": 2.67, "+1": 4.15, "0": null, "-1": 8.61, "-2": 11.86, "-3": 14.68}, "formation_energy_with_fermi_level_in_mid_gap_eV": null, "growth_for_these_energies": {"chemical_potentials_from_elements_at_0_K_eV": {"Sb": 0.0}, "in_equilibrium_with": ["elemental Sb", "solid Mg₂SbN₃ from the Materials Project", "solid Mg₃N₂ from the Materials Project"]}, "unpaired_electrons": {"+3": 0, "+2": 1, "+1": 0, "0": 1, "-1": 0}, "capture_of_a_carrier": {"charge_before": 3, "captures": "electron", "zero_phonon_line_eV": 1.41, "relaxation_energy_eV": 0.72, "mean_phonon_energy_meV": 25, "huang_rhys_factor": 28.4, "classical_barrier_to_nonradiative_capture_eV": 0.17, "emission_peak_if_radiative_eV": 0.69, "emission_width_at_300_K_eV": 0.47}}, "ground_state": {"method": "r²SCAN", "program": "our DFT code", "energy_above_hull_meV_per_atom": 0, "magnetic_order": "none"}, "notes_on_the_results": {"notes": ["Aligned by the mean electrostatic potential, HSE06's valence-band top lies 0.58 eV below r²SCAN's, and its conduction-band bottom 0.20 eV above r²SCAN's, whose gap is 1.86 eV with the supercell's settings. These values leave out spin–orbit coupling, which hardly changes the ground state's gap. Unless it is said below, a deep level stays put while those edges move, so its depth changes by that edge's shift.", "The charges' crossing (+1/−1) lies 2.23 eV above the valence-band top.", "At a charge of −1, one N atom nearby moves 3.1 Å, into the empty site, and then has 1 N at 1.36 Å, while one other N atom moves 1.8 Å, and 3 atoms have between them formed 2 N–N bonds of 1.32 to 1.36 Å. At a charge of +1, one N atom nearby moves 2.6 Å, into the empty site, and then has 3 N at 1.36 to 1.40 Å. At a charge of +2, with one unpaired electron, one N atom nearby moves 2.6 Å, into the empty site, and then has 3 N at 1.36 to 1.40 Å. At a charge of +3, one N atom nearby moves 2.6 Å, into the empty site, and then has 3 N at 1.36 to 1.41 Å. At a charge of 0 the defect has the localised electron. 38% of its orbital is on one N, with 34% in all on three more N nearby. The first N's bond to Ga, of 2.80 Å, shortens by 0.04 Å, and its 2 bonds to Mg, of 2.88 to 2.98 Å, shorten by 0.05 Å.", "By these energies the crystal can't form from N₂ at 1000 K and 1 bar (−1.03 eV for N), so the growth that needs the least of that gas is taken, whether or not it is the best.", "At a charge of +3 the defect can capture an electron from the conduction-band bottom, which frees 1.41 eV. The atoms then move, by 3.7 amu^½ Å in mass-weighted distance, and give 0.72 eV to phonons, so the emission peaks at 0.69 eV. Of that relaxation, 0.13 eV is the correction for the cell's size, mostly for the ions' polarisation beyond it. The motion and its forces are only those within the cell. By the forces that set off that motion, the phonons' mean energy is 25 meV, and so the Huang–Rhys factor is 28. That makes the band 0.32 eV wide at half its height in the cold, and 0.47 eV at 300 K. The two states' parabolas cross 0.17 eV up, which is the classical barrier to capture without light. Any error in HSE06's gap passes into these energies. Stiff modes rule the phonons' mean energy, so the Huang–Rhys factor is a lower bound. In our tests in GaN, this method's emission peaks were 0.15 to 0.9 eV too low.", "At a charge of 0 the electron is loosely trapped. In our tests such ones came out up to 1.1 eV deeper than in HSE06, so that charge's energy and levels aren't settled. That charge may be the lowest in mid-gap, so the energy there isn't settled.", "These numbers aren't settled, and are only for information. The charges that came out stable are +3, +2, +1, 0 and −1. With the Fermi level at the valence-band top, the formation energy came out at 6.19 eV at a charge of 0. A localised carrier's energy is from an orbital of the distorted cell without it, and moves with its band edge from r²SCAN to HSE06. Counted from the valence-band top, the runs put the level (+1/0) at 2.04 eV and the level (0/−1) at 2.42 eV. In mid-gap the formation energy came out at 5.31 eV.", "With the Fermi level at the valence-band top, the formation energy is 18.51 eV at a charge of −4 and 22.59 eV at −5. By these runs those charges are never stable, and in a larger cell the defect may not keep them.", "The size correction reaches 2.9 eV, so the energy at a charge of −2 and −3 is less sure. At a charge of +1, +2 and +3 it has in effect become N on Sb's site beside a vacancy of N. No barrier to that change was calculated, so a plain vacancy may persist, with other levels. Only the nearest neighbours are listed, so longer bonds may be left out. HSE06 often makes so wide a gap too narrow, by a few tenths of an eV or, in the widest, by over 2 eV, so levels may lie further from one edge or both than is given, and one just inside the true gap may be missed. The edges' error also passes into the formation energies of charged states, and of those with a shallow or localised carrier."], "on_the_method": {"known_error": "This sort of defect wasn't checked systematically, but donors' levels deeper than 0.1 eV were 0.4 eV from measured ones on average, and anion vacancies' 0.6 eV; formation energies were 0.5 eV off for Schottky and Frenkel pairs, nearly all in halides, and a like calculation of neutral oxygen vacancies was 0.8 eV off."}}, "run_times": {"this_property": ["Our DFT code, r²SCAN single point (16 atoms, 48 k-points): 5 s on 4 vCPUs (AMD EPYC 9R45).", "Our DFT code, HSE06 single point with band energies (16 atoms, 54 k-points, bands at 2 k-points): 60 s on 16 vCPUs (AMD EPYC).", "Our DFT code, r²SCAN single point with band energies (16 atoms, 108 k-points, bands at 4 k-points): 16 s on 4 vCPUs (AMD EPYC).", "Our DFT code, r²SCAN DFPT Γ-point phonons, permittivity and Born charges with their ground state (16 atoms, 72 k-points, 336-point k-mesh for the density and further k-points of its own for the field's response): 1.8 min on 16 vCPUs (AMD EPYC).", "pydefect, finite-size charge corrections, 87 runs: 1 to 4 s each on 4 vCPUs, summing to 3.0 min.", "Its runs, timed or not, include those on the perfect crystal, and any on an element, but not those behind its hull of competing phases."]}}